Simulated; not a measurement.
{"formula": "KLiUBr6", "space_group": "P-31c", "property": "refractive index and optical absorption", "method": {"name": "r²SCAN+U by independent particles, moved to HSE06's gap, without excitons, local fields, phonons or spin–orbit coupling", "program": "dft", "known_error": "We have no test on magnets, and in our tests on 54 other crystals with direct gaps over 1.2 eV, it missed the refractive index measured below the gap by 3% on average."}, "notes": ["In a magnet one shift for all transitions is crude, and those within an ion's own shell, which colour many such crystals, are missing. With uranium, spin–orbit coupling could lower the edge by anything from almost nothing to about 1.2 eV, and no value from this spectrum is corrected for that. If p, d or f levels of uranium form a band edge, spin–orbit coupling mixes them, which can brighten a weak or forbidden transition, though not one that parity forbids, and can shrink the spread between polarisations. r²SCAN+U misplaces the f levels of uranium, so the transitions from or to them are unreliable.", "Spin–orbit coupling, which is left out, splits a partly filled f shell, and may change the gap and this spectrum markedly.", "The onsets share the error of HSE06's gap. We have no test on such magnets, and in our tests on four magnetic dioxides of actinides HSE06 missed the measured gap by 0.3 eV on average.", "Coordinates of k are in the reciprocal axes of the conventional cell.", "The remaining notes are on the crystal's structure and ground state.", "The ground state's moments on uranium are the spins alone, without the orbital moments that spin–orbit coupling brings. The real moments on uranium, and their order, may be quite different, or they may vanish.", "In our tests on UO₂, CeO₂ and CeF₃, the gap in r²SCAN+U was about 1 to 3 eV too narrow (against the measured gaps in Chen and Kaltsoyannis, J. Phys. Chem. C 126, 11426, 2022; Lukens et al., Chemical Science, 2023; and Itoh et al., Journal of Luminescence, 2009).", "With spin–orbit coupling a gap in r²SCAN+U is usually too narrow, so it needn't be nearer the real one than the gap without.", "r²SCAN+U can choose the wrong magnetic order, or give one to a crystal that really has none."], "caution": "Some of these results are doubtful; see the notes after them.", "values": {"refractive_index_at_long_wavelengths": 1.75, "electronic_permittivity": 3.05, "refractive_index_at_589_nm": 1.79, "refractive_index_at_589_nm_by_polarisation": {"across c": 1.79, "along c": 1.77}, "birefringence_at_long_wavelengths": 0.019, "birefringence_at_589_nm": 0.023, "abbe_number": 25, "onset_of_direct_absorption_at_1_per_μm_eV": 3.15, "onset_above_band_gap_eV": 0.01, "onset_of_direct_absorption_at_10_per_μm_eV": 4.05, "direct_absorption_at_589_nm_per_μm": 0, "efficiency_of_an_ideal_solar_cell_0.5_μm_thick_by_direct_absorption_percent": 0.7}, "structure": {"cell": {"a": 7.138, "c": 14.47}, "sites": [["K", "2b", 0, 0, 0], ["Li", "2c", "1/3", "2/3", 0.25], ["U", "2d", "2/3", "1/3", 0.25], ["Br", "12i", -0.0019, 0.3646, 0.6386]], "relaxed_in": "r²SCAN+U (U = 1 eV on uranium)", "starting_structure": "a calculated one from the Alexandria database"}, "ground_state": {"method": "r²SCAN+U", "program": "dft", "energy_above_hull_meV_per_atom": 10, "magnetic_order": "ferromagnetic", "kind_of_order_is_decided_in_this_method": false}, "notes_on_the_results": {"notes": ["Every transition is moved up by 1.35 eV, which makes the least direct gap 3.15 eV, as in HSE06. That is also its band gap, to within 0.02 eV.", "The transition across r²SCAN+U's least direct gap, at a point near k = (0.63, −0.25, 0.01), is weak: its Kane energy 2|p|²/m is 0.01 eV, as a mean over polarisations (0.02 across c and 0.00 along c). Several states lie at each end, and the Kane energy is summed over those at one end. The first transition at that point whose mean Kane energy is 1 eV or more lies 2.42 eV higher.", "Some polarisation reaches 1 per μm at 3.15 eV, but from 3.24 to 3.97 eV none does, and only at 3.98 eV do they all. By axis, it is first reached at 3.15 eV across c and 3.98 eV along c. In between, the strongest absorption falls back to 0.00 per μm, at 3.56 eV.", "Up to 10 eV, the mean ε₂, smoothed by 0.1 eV, has 5 peaks, of which the lowest in energy and the most prominent are 0.58 at 4.1 eV, 1.9 at 5.7 eV, 3.9 at 7.4 eV and 4.7 at 9.6 eV.", "Sunlight (AM1.5G) offers 1.2 mA/cm² above the band gap of 3.14 eV, of which a film 500 nm thick on a mirror, with no reflection at its front, absorbs 0.3. With only the radiative loss of a perfect absorber with that gap, a film's efficiency would be 0.7%.", "A weaker band lies below the main absorption, and the onset at 1 per μm may be either's.", "The remaining notes are on the crystal's structure and ground state.", "The magnetic order is undecided, since the lowest states are too close to rank with confidence. The spins lie 7.1 Å or more apart and hardly couple, so they would be paramagnetic at all but the lowest temperatures."]}, "run_times": {"this_property": ["HSE06 single point with band energies (18 atoms, 12 k-points, bands at 3 k-points, spin-polarised): 3.9 min on 16 vCPUs (AMD EPYC).", "HSE06 single point with band energies (18 atoms, 12 k-points, bands at 3 k-points, spin-polarised): 3.2 min on 32 vCPUs (Intel Xeon).", "PBEsol+U single point, 2 runs (18 atoms, 4 k-points, spin-polarised): 12 to 15 s each on 4 vCPUs (Intel Xeon).", "PBEsol+U search for the lowest filling of the orbitals (18 atoms, 4 k-points, spin-polarised, light settings): 48 s on 4 vCPUs (Intel Xeon).", "r²SCAN+U single point with independent-particle optics, 2 runs (18 atoms, 75 k-points, spin-polarised): 49 s (1 k-point for the optics, 61 empty bands) and 8.1 min (133 empty bands, k·p interpolation between the k-points) on 16 vCPUs (Intel Xeon).", "Together these used 5.2 vCPU-hours."]}}